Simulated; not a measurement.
{"formula": "La4Zr3O12", "space_group": "P1", "property": "point defect", "of": {"defect": "interstitial H"}, "method": {"name": "HSE06 supercell at one k-point, with the atoms held where r²SCAN left them after a search in PBEsol, and corrected for its size", "program": "VASP 6.6.1, with our DFT code for the band gap and the permittivities, and pydefect 0.10.1 for the correction", "known_error": "Hydrogen's levels were 0.09 eV from measured ones on average in eight semiconductors, though in wide gaps it came out deep where a shallow state is also seen."}, "notes": ["Charges from +1 to −1 were calculated, in a supercell of 57 atoms whose images lie 9.5 Å apart. There, at one mean-value k-point, away from Γ, VASP relaxed eleven defect structures with PBEsol, and then, with r²SCAN, the best at each charge that the defect held. A relaxation stops, often at its first step in the second functional, once it is predicted to gain under 4 meV more in the first or 8 meV in the second, and that gain is counted. One that runs out of steps may have up to 50 meV left. The size correction (after Kumagai and Oba) uses a static permittivity of 22 to 30 by axis.", "Only its likeliest places were calculated, so a lower one may have been missed. Only the nearest neighbours are listed, so longer bonds may be left out.", "The remaining notes are on the crystal's structure and ground state.", "The gap in r²SCAN is typically 20 to 30% too narrow, by our tests."], "caution": "Some of these results are doubtful; see the notes after them.", "values": {"host_band_gap_eV": 5.47, "stable_charges": [1, -1], "transition_levels": [{"charges": "+1/-1", "above_valence_band_eV": 3.5, "below_conduction_band_eV": 1.97}]}, "structure": {"cell": {"a": 6.622, "b": 6.635, "c": 6.638, "alpha": 98.03, "beta": 98.81, "gamma": 100.44}, "sites": [["La", "1a", 0, 0, 0], ["La", "1a", 0.0981, 0.2662, 0.5671], ["La", "1a", 0.4024, 0.788, 0.7201], ["La", "1a", 0.5629, 0.0938, 0.2636], ["Zr", "1a", 0.3245, 0.5352, 0.1561], ["Zr", "1a", 0.7177, 0.4068, 0.8758], ["Zr", "1a", 0.8445, 0.7008, 0.4631], ["O", "1a", 0.023, 0.3791, 0.9584], ["O", "1a", 0.1016, 0.9446, 0.6737], ["O", "1a", 0.1052, 0.5824, 0.4159], ["O", "1a", 0.275, 0.2513, 0.2676], ["O", "1a", 0.2855, 0.81, 0.0546], ["O", "1a", 0.3974, 0.4544, 0.8392], ["O", "1a", 0.5244, 0.7588, 0.4076], ["O", "1a", 0.6384, 0.0971, 0.9184], ["O", "1a", 0.663, 0.4872, 0.1846], ["O", "1a", 0.7522, 0.3183, 0.5696], ["O", "1a", 0.7701, 0.6994, 0.7692], ["O", "1a", 0.8801, 0.9529, 0.3097]], "relaxed_in": "r²SCAN", "starting_structure": "a guess, made by putting other elements into another crystal's structure, and relaxing or resizing it with learned potentials"}, "ground_state": {"method": "r²SCAN", "program": "our DFT code", "energy_above_hull_meV_per_atom": 65, "magnetic_order": "none"}, "notes_on_the_results": {"notes": ["VASP then ran HSE06 on four of the defect's structures and on the perfect cell, with the atoms held. Those are the states that were stable in r²SCAN or might become so, and the hybrid hasn't tested any other charge. The valence-band top is the perfect cell's highest level, moved by r²SCAN's step from its k-point to the true top, and the gap of 5.5 eV is HSE06's by our DFT code.", "As the Fermi level rises through the gap, the defect's charge goes from +1 to −1. (+1/−1) lies 3.50 eV above the valence-band top and 1.97 eV below the conduction-band bottom. It takes more than one electron at once (negative U), and there the charge 0 lies 1.13 eV higher.", "Counting from the valence-band top, the study from r²SCAN's energies, in the same gap, has (+1/−1) at 3.34 eV.", "At a charge of +1, it has 1 O at 0.98 Å. At a charge of −1, it has 1 Zr at 2.25 Å, 3 La at 2.41 to 2.54 Å and 4 O at 2.42 to 2.74 Å.", "Much of the conduction-band bottom lies on La, whose 4f levels r²SCAN misplaces, so the defect's levels are less sure than usual.", "HSE06 often makes so wide a gap too narrow, by a few tenths of an eV or, in the widest, by over 2 eV, so levels may lie further from one edge or both than is given, and one just inside the true gap may be missed.", "The remaining notes are on the crystal's structure and ground state.", "Another structure of this formula, one built by analogy with a form of Y₄Zr₃O₁₂, in space group P-1, lies 24 meV per atom below the crystal."]}, "run_times": {"this_property": ["Our DFT code, r²SCAN single point (19 atoms, 36 k-points): 22 s on 4 vCPUs (AMD EPYC).", "Our DFT code, HSE06 single point with band energies (19 atoms, 3×3×3 k-mesh, bands at 6 k-points): 2.9 min on 16 vCPUs (AMD EPYC).", "Our DFT code, r²SCAN single point with band energies (19 atoms, 75 k-points, bands at 4 k-points): 12 s on 16 vCPUs (AMD EPYC).", "Our DFT code, r²SCAN DFPT Γ-point phonons, permittivity and Born charges with their ground state (19 atoms, 36 k-points, further k-points of its own for the field's response): 81 s on 16 vCPUs (AMD EPYC).", "pydefect, finite-size charge corrections, 19 runs: 2 to 4 s each on 4 vCPUs, summing to 49 s.", "Its runs, timed or not, include those on the perfect crystal, and the semilocal search for the defect's structures."]}}